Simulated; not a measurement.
{"material": "Pd(111) on SnO₂-ended BaSnO₃(001) (cubic perovskite structure)", "family": "metal films on oxides and halides", "design": {"metal": "Pd(111)", "substrate": "BaSnO3(001):SnO2"}, "interface": "Pd(111) on SnO₂-ended BaSnO₃(001) (cubic perovskite structure)", "metal_structure": "fcc", "model": "A clean film on a clean face, at 0 K. It is strained to a common cell with at least six of its atoms to a layer, and never to a smaller one or a multiple of that, even where the two lattices match, so it usually meets the face at many different sites. The work of adhesion is the work to part them, or twice the metal's surface energy if that is less. The contact angle follows from it by the Young–Dupré equation.", "method": "r²SCAN+rVV10 with PAW at 450 eV, in the DFT code. The learned potential PET-MAD searched for the face's reconstruction and the film's placing, and DFT relaxed the lowest that it found, with the ceramic's lower half held and the film's outer layers rigid. There is no dipole correction. Each material's crystal and surface energy, and an insulator's band edges, were calculated once beforehand, and aren't among this design's timed runs.", "check_against_measurements": {"summary": "The work of adhesion was compared with published wetting, mostly read at second hand (Harding 1970, Ogino 1973, Li 1992, Gladkikh 2015, and others). Nearly all is of liquid drops, whose works were divided by 0.78, the median ratio of the liquids' measured tensions to the calculated surface energies. On 46 pairs, changes were 0.73 J/m² off, against 0.84 for predicting none, but changes of substrate alone were no better than predicting none, and Fe, Co and Ni on silica came out about 1 J/m² too low. So the least change is supported only for a change of metal. A single contact angle, fitted to all pairs, does better, at 0.60. Pairs that reacted in the laboratory were left out, though some are allowed here, such as Ti on MgO. The angle was not scored, and the height and the barrier are unchecked. Three pairs that were found later, on Y₂O₃ and BaTiO₃, were missed by 0.4 to 0.6 J/m², and leave those figures nearly as they are. Only 16 of the listed crystals were compared, so the rest are unchecked, as are films of Sb, Bi and compounds.", "properties": {"work of adhesion": {"bar": "missed, with an error in a change of 0.73 J/m² where at most 0.45 was allowed, and 73% of signs right where 80% were needed", "least_change_taken_as_resolved": "0.8 J/m²"}}, "failed": {"a work of adhesion's change between two substrates": "an error in a change of 0.68 J/m², against a bar of 0.45 and 0.60 for predicting no change"}}, "warnings": ["A barrier below about 1 eV may be no barrier at all, since r²SCAN's Fermi level stops near its own conduction edge, which lies up to 0.8 eV below HSE06's."], "work_of_adhesion_J_per_m2": 1.85, "work_to_part_J_per_m2": 1.85, "work_to_part_before_sides_relax_J_per_m2": 2.15, "work_to_part_by_PET_MAD_J_per_m2": 1.37, "given_back_as_sides_relax_J_per_m2": {"film": 0.05, "ceramic": 0.25}, "contact_angle_degrees": 91, "metal_surface_energy_J_per_m2": 1.89, "ceramic_surface_energy_mean_of_both_faces_J_per_m2": 1.4, "first_layer_above_highest_ceramic_atom_angstrom": 2.19, "first_layer_to_nearest_ceramic_atom": {"Pd–Ba": {"least_angstrom": 4.45, "mean_angstrom": 4.71, "film_atoms": 15, "film_atoms_near_the_least": 9, "near_means_within_angstrom": 0.35}, "Pd–O": {"least_angstrom": 2.16, "mean_angstrom": 2.68, "film_atoms": 15, "film_atoms_near_the_least": 7, "near_means_within_angstrom": 0.35}, "Pd–Sn": {"least_angstrom": 2.56, "mean_angstrom": 2.94, "film_atoms": 15, "film_atoms_near_the_least": 6, "near_means_within_angstrom": 0.35}}, "in_the_top_angstrom_of_a_cell_of_the_bare_face": "2 O and 1 Sn", "area_angstrom2": 101.8, "film_principal_strains": [0.0369, -0.0023], "angle_as_laid_between_film_shortest_in_plane_bond_and_face_shortest_repeat_degrees": 0.0, "k_mesh": [3, 2, 1], "electron_barrier_with_HSE06_edges_eV": 0.57, "ceramic_HSE06_gap_on_its_mesh_eV": 2.64, "barrier_range_over_the_middle_atoms_eV": 0.46, "barrier_definition": "The bulk's HSE06 conduction edge, lined up on the electrostatic potential at the slab's middle atoms, less the slab's r²SCAN+rVV10 Fermi level. The range is the span of those atoms' line-ups. That span is between single sites of a thin, relaxed slab, and isn't the mean's error. In 173 test designs the innermost atoms alone moved the mean by at most about 0.25 eV.", "bulk_HSE06_and_r2SCAN_edges_seconds_on_16_CPUs": 5, "structure_relaxed_by_PET_MAD": {"cell_angstrom": [[-8.237, 0.0, 0.0], [-4.118, -12.355, 0.0], [0.0, 0.0, 26.272]], "elements": ["Ba", "Ba", "Ba", "Ba", "Ba", "Ba", "O", "O", "O", "O", "O", "O", "Sn", "Sn", "Sn", "Sn", "Sn", "Sn", "O", "O", "O", "O", "O", "O", "O", "O", "O", "O", "O", "O", "Ba", "Ba", "Ba", "Ba", "Ba", "Ba", "O", "O", "O", "O", "O", "O", "Sn", "Sn", "Sn", "Sn", "Sn", "Sn", "O", "O", "O", "O", "O", "O", "O", "O", "O", "O", "O", "O", "Pd", "Pd", "Pd", "Pd", "Pd", "Pd", "Pd", "Pd", "Pd", "Pd", "Pd", "Pd", "Pd", "Pd", "Pd", "Pd", "Pd", "Pd", "Pd", "Pd", "Pd", "Pd", "Pd", "Pd", "Pd", "Pd", "Pd", "Pd", "Pd", "Pd", "Pd", "Pd", "Pd", "Pd", "Pd", "Pd", "Pd", "Pd", "Pd", "Pd", "Pd", "Pd", "Pd", "Pd", "Pd", "Pd", "Pd", "Pd", "Pd", "Pd", "Pd", "Pd", "Pd", "Pd", "Pd", "Pd", "Pd", "Pd", "Pd", "Pd"], "positions_angstrom": [[-8.236, -8.237, 5.596], [-8.236, -4.119, 5.596], [-4.118, -8.237, 5.596], [-4.118, -4.119, 5.596], [-4.118, -0.0, 5.596], [-8.236, -0.0, 5.596], [-6.177, -6.177, 5.5], [-6.177, -2.059, 5.5], [-2.059, -6.177, 5.5], [-2.059, -2.059, 5.5], [-6.177, -10.295, 5.5], [-10.296, -10.295, 5.5], [-6.178, -6.178, 7.538], [-6.178, -2.059, 7.538], [-2.059, -6.178, 7.538], [-2.059, -2.059, 7.538], [-6.178, -10.296, 7.538], [-10.296, -10.296, 7.538], [-8.237, -6.178, 7.538], [-8.237, -2.059, 7.538], [-4.118, -6.178, 7.538], [-4.118, -2.059, 7.538], [-8.237, -10.296, 7.538], [-4.118, -10.296, 7.538], [-6.178, -8.237, 7.538], [-6.178, -4.118, 7.538], [-10.296, -8.237, 7.538], [-2.059, -4.118, 7.538], [-2.059, 0.0, 7.538], [-6.178, 0.0, 7.538], [-8.24, -8.229, 9.595], [-8.237, -4.109, 9.589], [-4.118, -8.24, 9.641], [-4.119, -4.126, 9.588], [-4.119, -0.006, 9.599], [0.0, 0.007, 9.642], [-6.087, -6.294, 9.627], [-6.259, -1.939, 9.628], [-2.15, -6.292, 9.627], [-1.977, -1.938, 9.628], [-6.093, -10.295, 9.68], [-10.38, -10.295, 9.678], [-6.208, -6.113, 11.664], [-6.148, -2.119, 11.667], [-10.264, -6.112, 11.666], [-2.086, -2.118, 11.667], [-6.206, -10.292, 11.718], [-10.265, -10.293, 11.718], [-8.236, -6.264, 11.451], [-8.235, -2.282, 11.87], [-4.116, -5.952, 11.878], [-4.117, -1.961, 11.484], [-8.235, -10.286, 11.425], [-4.117, -10.301, 11.84], [-6.008, -8.187, 11.851], [-6.175, -4.115, 11.342], [-10.455, -8.188, 11.845], [-2.061, -4.114, 11.342], [-6.02, -12.397, 11.852], [-10.447, -12.396, 11.846], [-17.806, -10.3, 14.208], [-12.337, -10.311, 14.022], [-19.163, -12.721, 14.004], [-15.102, -10.3, 14.214], [-13.746, -12.719, 14.005], [-12.339, -15.207, 13.976], [-16.456, -12.763, 14.13], [-15.081, -15.251, 14.126], [-13.703, -17.712, 14.117], [-17.829, -15.253, 14.121], [-16.457, -17.76, 13.982], [-10.921, -7.899, 14.002], [-19.205, -17.714, 14.122], [-13.751, -7.901, 14.002], [-16.455, -7.827, 14.142], [-17.835, -8.672, 16.356], [-12.338, -8.691, 16.257], [-10.985, -11.162, 16.327], [-15.077, -8.671, 16.357], [-13.689, -11.163, 16.329], [-12.339, -13.602, 16.23], [-16.456, -11.186, 16.382], [-15.075, -13.642, 16.326], [-13.691, -16.08, 16.314], [-17.838, -13.642, 16.325], [-16.456, -16.17, 16.306], [-15.091, -18.598, 16.284], [-19.221, -16.078, 16.313], [-17.819, -18.599, 16.286], [-20.574, -18.558, 16.349], [-9.591, -7.084, 18.525], [-12.337, -7.084, 18.525], [-10.964, -9.555, 18.525], [-15.082, -7.084, 18.525], [-13.709, -9.555, 18.525], [-12.337, -12.026, 18.525], [-16.455, -9.555, 18.525], [-15.082, -12.026, 18.525], [-13.709, -14.497, 18.525], [-17.828, -12.026, 18.525], [-16.455, -14.497, 18.525], [-15.082, -16.968, 18.525], [-19.2, -14.497, 18.525], [-17.828, -16.968, 18.525], [-20.573, -16.968, 18.525], [-17.828, -10.378, 20.772], [-12.336, -10.378, 20.772], [-19.2, -12.85, 20.772], [-15.082, -10.378, 20.772], [-13.709, -12.85, 20.772], [-12.336, -15.32, 20.772], [-16.455, -12.85, 20.772], [-15.082, -15.32, 20.772], [-13.709, -17.791, 20.772], [-17.828, -15.32, 20.772], [-16.455, -17.791, 20.772], [-10.964, -7.908, 20.772], [-19.2, -17.791, 20.772], [-13.709, -7.908, 20.772], [-16.455, -7.908, 20.772]]}, "structure_relaxed_by_DFT": {"cell_angstrom": [[-8.237, 0.0, 0.0], [-4.118, -12.355, 0.0], [0.0, 0.0, 26.272]], "elements": ["Ba", "Ba", "Ba", "Ba", "Ba", "Ba", "O", "O", "O", "O", "O", "O", "Sn", "Sn", "Sn", "Sn", "Sn", "Sn", "O", "O", "O", "O", "O", "O", "O", "O", "O", "O", "O", "O", "Ba", "Ba", "Ba", "Ba", "Ba", "Ba", "O", "O", "O", "O", "O", "O", "Sn", "Sn", "Sn", "Sn", "Sn", "Sn", "O", "O", "O", "O", "O", "O", "O", "O", "O", "O", "O", "O", "Pd", "Pd", "Pd", "Pd", "Pd", "Pd", "Pd", "Pd", "Pd", "Pd", "Pd", "Pd", "Pd", "Pd", "Pd", "Pd", "Pd", "Pd", "Pd", "Pd", "Pd", "Pd", "Pd", "Pd", "Pd", "Pd", "Pd", "Pd", "Pd", "Pd", "Pd", "Pd", "Pd", "Pd", "Pd", "Pd", "Pd", "Pd", "Pd", "Pd", "Pd", "Pd", "Pd", "Pd", "Pd", "Pd", "Pd", "Pd", "Pd", "Pd", "Pd", "Pd", "Pd", "Pd", "Pd", "Pd", "Pd", "Pd", "Pd", "Pd"], "positions_angstrom": [[-8.236, -8.237, 5.596], [-8.236, -4.119, 5.596], [-4.118, -8.237, 5.596], [-4.118, -4.119, 5.596], [-4.118, -0.0, 5.596], [-8.236, -0.0, 5.596], [-6.177, -6.177, 5.5], [-6.177, -2.059, 5.5], [-2.059, -6.177, 5.5], [-2.059, -2.059, 5.5], [-6.177, -10.295, 5.5], [-10.296, -10.295, 5.5], [-6.178, -6.178, 7.538], [-6.178, -2.059, 7.538], [-2.059, -6.178, 7.538], [-2.059, -2.059, 7.538], [-6.178, -10.296, 7.538], [-10.296, -10.296, 7.538], [-8.237, -6.178, 7.538], [-8.237, -2.059, 7.538], [-4.118, -6.178, 7.538], [-4.118, -2.059, 7.538], [-8.237, -10.296, 7.538], [-4.118, -10.296, 7.538], [-6.178, -8.237, 7.538], [-6.178, -4.118, 7.538], [-10.296, -8.237, 7.538], [-2.059, -4.118, 7.538], [-2.059, 0.0, 7.538], [-6.178, 0.0, 7.538], [-8.236, -8.223, 9.595], [-8.236, -4.101, 9.579], [-4.118, -8.235, 9.648], [-4.117, -4.135, 9.58], [-4.118, -0.013, 9.597], [0.001, -0.002, 9.652], [-6.09, -6.29, 9.611], [-6.26, -1.942, 9.612], [-2.146, -6.29, 9.612], [-1.976, -1.942, 9.613], [-6.083, -10.298, 9.65], [-10.389, -10.298, 9.65], [-6.21, -6.111, 11.653], [-6.143, -2.127, 11.654], [-10.26, -6.11, 11.653], [-2.092, -2.126, 11.655], [-6.215, -10.292, 11.686], [-10.256, -10.292, 11.686], [-8.235, -6.261, 11.426], [-8.235, -2.251, 11.811], [-4.116, -5.988, 11.833], [-4.117, -1.975, 11.434], [-8.235, -10.294, 11.359], [-4.117, -10.302, 11.798], [-6.04, -8.192, 11.783], [-6.175, -4.118, 11.304], [-10.428, -8.193, 11.782], [-2.059, -4.118, 11.305], [-6.05, -12.395, 11.803], [-10.419, -12.395, 11.798], [-17.822, -10.286, 14.161], [-12.342, -10.307, 13.96], [-19.175, -12.718, 13.93], [-15.097, -10.285, 14.166], [-13.745, -12.719, 13.931], [-12.343, -15.224, 13.92], [-16.46, -12.733, 14.034], [-15.083, -15.215, 14.095], [-13.726, -17.711, 14.083], [-17.836, -15.216, 14.09], [-16.462, -17.691, 13.919], [-10.932, -7.878, 13.928], [-19.195, -17.71, 14.084], [-13.749, -7.882, 13.928], [-16.458, -7.807, 14.042], [-17.83, -8.66, 16.282], [-12.341, -8.697, 16.182], [-10.992, -11.174, 16.263], [-15.088, -8.66, 16.284], [-13.69, -11.175, 16.266], [-12.342, -13.607, 16.146], [-16.46, -11.185, 16.305], [-15.082, -13.626, 16.259], [-13.69, -16.087, 16.259], [-17.836, -13.626, 16.257], [-16.46, -16.183, 16.236], [-15.1, -18.612, 16.216], [-19.23, -16.085, 16.256], [-17.818, -18.611, 16.217], [-20.578, -18.572, 16.28], [-9.594, -7.094, 18.443], [-12.339, -7.094, 18.443], [-10.966, -9.565, 18.443], [-15.084, -7.094, 18.443], [-13.712, -9.565, 18.443], [-12.339, -12.036, 18.443], [-16.457, -9.565, 18.443], [-15.084, -12.036, 18.443], [-13.712, -14.507, 18.443], [-17.83, -12.036, 18.443], [-16.457, -14.507, 18.443], [-15.084, -16.978, 18.443], [-19.203, -14.507, 18.443], [-17.83, -16.978, 18.443], [-20.576, -16.978, 18.443], [-17.83, -10.389, 20.69], [-12.339, -10.389, 20.69], [-19.203, -12.86, 20.69], [-15.084, -10.389, 20.69], [-13.712, -12.86, 20.69], [-12.339, -15.331, 20.69], [-16.457, -12.86, 20.69], [-15.084, -15.331, 20.69], [-13.712, -17.802, 20.69], [-17.83, -15.331, 20.69], [-16.457, -17.802, 20.69], [-10.966, -7.918, 20.69], [-19.203, -17.802, 20.69], [-13.712, -7.918, 20.69], [-16.457, -7.918, 20.69]]}, "run_times": ["search of a film's placings with PET-MAD (120 atoms): 131 s on 16 vCPUs (AMD EPYC).", "r²SCAN+rVV10 relaxation of a slab, 5 runs (60 to 120 atoms): 62 to 356 s each on 16 vCPUs (AMD EPYC, Intel Xeon).", "r²SCAN+rVV10 levels of a slab (120 atoms): 132 s on 16 vCPUs (AMD EPYC)."]}